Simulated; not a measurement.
{"formula": "Ca2IrGa", "space_group": "R3m", "property": "orbital make-up of the electronic states", "method": {"name": "r²SCAN+rVV10, with Löwdin's projections of the states", "program": "our DFT code", "known_error": "In our tests on 61 crystals, our DFT code and VASP agreed within 0.05 eV on a centre and 1 point on a share nine times in ten, but another choice of orbitals often changes a share by 10 to 60% of itself, and typically moves a centre by 0.1 eV, or by 0.3 for an early metal's d and 0.7 for a metal's p."}, "notes": ["Our DFT code projects the states on free atoms' orbitals, made orthogonal by Löwdin's method, and our own script averages over energy, so counts and shares are approximate.", "A shell's centre is the mean energy of the middle 80% of its filled states, over all its element's atoms, and its marks are the means around their 10% and 90% points. Its count includes its share of the bonds, so a formally empty shell has one too.", "Energies are from the Fermi level, and states are counted down to −12 eV, or −17 for Ga 4s and Ga 4p. A shell may have gaps between its marks, so its centre is a mean and needn't be a level. Weight in a distant band can pull a mark far out, and the centre too.", "Densities of states are of both spins, and are converged to about 5%, except beside narrow peaks and in dips. Those at the Fermi level are averaged over about 0.1 eV, so beside a steep edge they take in its tail.", "The rest of the states lies in shells that aren't named, such as most elements' outer s, or in no orbital, as between the atoms. Most metals' empty p shells aren't projected on, so their neighbours' counts and shares take in part of that weight.", "The empty d shell of Ca is projected on for the shares, and not for the counts.", "The d shell of Ca is wide enough to take in part of the neighbours' states, so its weight at the Fermi level can be too high.", "These states are calculated without spin–orbit coupling, which would split Ir 5d."], "values": {"filled_shells": {"Ir 5d": {"electrons_per_atom": 8.4, "centre_eV": -2.48, "lower_mark_eV": -3.9, "upper_mark_eV": -1.4}, "Ga 4s": {"electrons_per_atom": 1.4, "centre_eV": -6.94, "lower_mark_eV": -8.3, "upper_mark_eV": -2.3}, "Ga 4p": {"electrons_per_atom": 2.6, "centre_eV": -3.04, "lower_mark_eV": -4.3, "upper_mark_eV": -0.6}}, "states_at_the_fermi_level_per_eV_per_atom": 0.65, "mean_states_per_eV_per_atom_in_ranges_from_the_fermi_level": {"−1.5 to 0 eV": 0.44, "−0.3 to 0 eV": 0.53, "0 to 0.3 eV": 0.76, "0 to 1.5 eV": 0.75}, "shares_at_the_fermi_level_percent": {"Ca 3d": 30, "Ga 4p": 26, "Ir 5d": 18, "Ga 4s": 3, "the rest": 24}, "states_at_the_fermi_level_per_eV_per_atom_of_its_element": {"Ca 3d": 0.39, "Ir 5d": 0.46, "Ga 4s": 0.076, "Ga 4p": 0.67}}, "structure": {"cell": {"a": 4.24, "c": 21.619}, "sites": [["Ca", "3a", 0, 0, 0], ["Ca", "3a", 0, 0, 0.173], ["Ir", "3a", 0, 0, 0.4195], ["Ga", "3a", 0, 0, 0.7533]], "relaxed_in": "r²SCAN+rVV10", "starting_structure": "a calculated one from the Alexandria database"}, "ground_state": {"method": "r²SCAN+rVV10", "program": "our DFT code", "energy_above_hull_meV_per_atom": 64, "magnetic_order": "none"}, "notes_on_the_results": {"notes": ["Within 1.5 eV of the Fermi level the density of states, per eV and atom and averaged over about 0.1 eV, is highest (0.88) at +0.65 eV. Within 1.5 eV of the Fermi level it is lowest (0.18) at −1.10 eV."]}, "run_times": {"this_property": ["Our DFT code, r²SCAN+rVV10 single point with density of states, 2 runs (4 atoms, 10×10×10 k-mesh, 18×18×18 k-mesh for the density of states): 20 to 24 s each on 16 vCPUs (AMD EPYC).", "Of these, the runs added for the analysis of the shells (methods run: r²SCAN+rVV10) used 6.4 vCPU-minutes.", "Of these, the runs added for the analysis of the Fermi level (methods run: r²SCAN+rVV10) used 5.3 vCPU-minutes.", "A calculation may also rest on runs that weren't added for it."]}}